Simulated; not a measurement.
{"material": "amorphous Si₈₁La₁₉ oxide", "family": "silicate glasses and oxynitrides", "design": {"base": "Si", "second": "La", "second_percent": 19, "third": null, "third_percent": 0, "fourth": null, "fourth_percent": 0, "nitrogen": 0}, "nominal_atomic_percent": {"La": 6.54, "O": 65.58, "Si": 27.88}, "method": "One cell of this glass, which learned potentials quenched from the melt and DFT then relaxed. One cell's values scatter about the glass's. Springs kept the hot anions from pairing. So fast a quench leaves more disorder than a real glass has, and the composition may really crystallise or unmix. VASP then calculated the cells in r²SCAN+rVV10 at one k-point, without spin. A cell counts as relaxed if no force is over 0.15 eV/Å. A learned potential proposes how the ions follow a strain or a field, and directions in which it slides are pinned. That can leave one cell's modulus a fifth too high. The moduli are Voigt's averages, an upper bound. Neighbours are counted within 1.32 times the cation's usual distance to its three nearest anions, and their means are over the cations. The mean bond length averages each kind of bond's median. The formation energy is from the elements' crystals and molecules, whose runs had their own cutoff and k-meshes, with no correction. The electrons' responses are plain r²SCAN's. The spectrum is of independent electrons on a finer mesh, with the empty bands raised by HSE06's shift. Tauc's line is fitted where α is 30,000 to 200,000 per cm, and no gap is given where it ends well below the cells' lowest transitions. The index is at 633 nm, from ε∞ in a finite field, with that spectrum's dispersion.", "check_against_measurements": {"summary": "Against measurements on dense films and bulk glasses of oxides and oxynitrides, this method's mean error, and its root-mean-square error in a change, were: density 1% low and 5% (45 cases); Young's modulus 18% low and 21% (29 cases); index 1% high and 3% (34 cases); dielectric constant κ 3% low and 37% (76 cases); Tauc gap 13% low and 23% (31 cases, and 1 with no value). Over amorphous materials of all sorts, they were 1% high and 2% for 50 bond lengths, and 1% high and 13% for 53 coordination numbers. No formation energy or thermal conductivity was compared.", "properties": {"density": {"bar": "met", "least_change_taken_as_resolved": "12%"}, "Young's modulus": {"bar": "missed, with an error in a change of 21% (23% among films), against a bar of 11% and 64% for predicting no change", "least_change_taken_as_resolved": "26%"}, "refractive index": {"bar": "missed, with an error in a change of 4.1% among films, against a bar of 3.5% and 19% for predicting no change", "least_change_taken_as_resolved": "7%"}, "dielectric constant κ": {"bar": "missed, with an error in a change of 37% (45% among films), against a bar of 15% and 90% for predicting no change", "least_change_taken_as_resolved": "57%"}, "Tauc gap": {"bar": "missed, with an error in a change of 23%, against a bar of 9% and 39% for predicting no change", "least_change_taken_as_resolved": "26%"}, "mean bond length": {"bar": "missed, with an error in a change of 2.7% among films, against a bar of 2% and 22% for predicting no change", "least_change_taken_as_resolved": "4%"}, "mean coordination number": {"bar": "missed, with an error in a change of 13% (15% among films), against a bar of 10% and 69% for predicting no change", "least_change_taken_as_resolved": "17%"}}}, "atoms_in_the_cell": {"La": 6, "O": 63, "Si": 27}, "density_g_per_cm3": 3.035, "youngs_modulus_gpa": 58.656, "mean_coordination": 4.394, "mean_bond_length_angstrom": 1.846, "formation_energy_ev_per_atom": -3.104, "bulk_modulus_gpa": 37.212, "shear_modulus_gpa": 23.703, "failures": [], "structure_from_the_learned_potential": {"cubic_cell_side_angstrom": 11.218, "positions_angstrom": {"La": [[10.543, 3.127, 5.542], [6.082, 7.532, 4.676], [2.888, 1.245, 5.422], [7.994, 5.669, 7.388], [3.787, 4.613, 3.952], [6.6, 1.611, 9.453]], "O": [[3.218, 6.086, 10.49], [2.002, 11.076, 0.017], [7.565, 0.106, 4.633], [7.874, 10.625, 7.238], [4.389, 8.062, 9.125], [5.505, 5.752, 9.174], [6.042, 5.219, 3.722], [1.761, 3.06, 6.405], [2.912, 9.102, 1.648], [7.906, 7.382, 10.892], [2.442, 6.461, 1.813], [8.347, 9.947, 10.642], [11.214, 9.523, 11.07], [8.723, 2.166, 9.726], [8.315, 10.829, 2.041], [2.579, 5.449, 5.655], [3.95, 4.436, 1.272], [1.839, 8.821, 6.39], [1.655, 7.964, 3.766], [4.192, 7.469, 3.434], [8.564, 4.739, 2.895], [5.931, 8.944, 6.408], [4.936, 3.181, 5.507], [10.792, 0.828, 10.775], [5.62, 5.947, 6.583], [6.15, 3.732, 7.812], [0.372, 10.126, 8.354], [10.733, 8.538, 5.268], [0.37, 11.188, 1.997], [7.456, 8.404, 8.552], [11.211, 2.908, 9.118], [7.717, 3.911, 5.815], [10.724, 5.327, 9.995], [5.24, 2.929, 10.681], [4.245, 10.074, 10.757], [3.088, 10.141, 8.251], [9.89, 8.196, 9.298], [4.599, 0.509, 4.171], [3.611, 4.417, 7.85], [6.624, 0.506, 0.198], [1.403, 8.147, 9.087], [0.652, 1.581, 4.264], [8.347, 8.952, 3.979], [5.356, 7.098, 0.223], [3.104, 2.38, 3.398], [6.579, 4.459, 1.169], [8.463, 7.07, 5.654], [10.983, 4.553, 3.842], [1.459, 4.497, 0.373], [9.326, 1.369, 6.214], [5.367, 2.445, 2.194], [7.157, 6.833, 2.159], [10.023, 10.919, 3.983], [6.588, 9.168, 1.178], [10.533, 5.654, 1.381], [6.678, 1.555, 6.638], [9.907, 6.962, 3.403], [10.358, 3.241, 0.343], [3.907, 0.367, 1.669], [5.685, 10.364, 8.64], [1.307, 10.407, 4.433], [1.196, 5.095, 7.988], [9.955, 4.581, 7.517]], "Si": [[7.436, 10.496, 0.71], [4.608, 6.762, 10.057], [9.412, 7.854, 4.62], [6.373, 3.125, 6.219], [4.319, 9.669, 9.216], [10.212, 2.248, 10.263], [2.767, 5.377, 0.649], [8.525, 10.54, 3.607], [6.761, 7.611, 0.812], [11.095, 4.477, 8.65], [0.052, 8.994, 9.547], [4.305, 1.39, 2.863], [6.726, 9.551, 7.611], [5.08, 5.004, 7.774], [0.274, 0.196, 3.601], [2.843, 7.813, 2.654], [7.081, 5.205, 2.511], [0.442, 11.007, 0.397], [7.944, 0.631, 6.139], [1.067, 8.868, 4.953], [10.051, 5.424, 2.916], [8.418, 8.532, 9.872], [11.068, 4.684, 0.241], [2.273, 4.525, 6.913], [1.732, 9.287, 7.927], [3.276, 10.438, 0.785], [5.291, 3.481, 0.932]]}}, "structure_relaxed_by_dft": {"cubic_cell_side_angstrom": 11.247, "positions_angstrom": {"La": [[10.528, 3.145, 5.508], [6.074, 7.535, 4.719], [2.87, 1.274, 5.413], [8.041, 5.672, 7.404], [3.79, 4.618, 3.96], [6.631, 1.622, 9.502]], "O": [[3.227, 6.089, 10.519], [2.017, 11.077, 0.009], [7.591, 0.138, 4.648], [7.895, 10.632, 7.251], [4.433, 8.048, 9.155], [5.537, 5.736, 9.225], [6.048, 5.222, 3.743], [1.784, 3.162, 6.328], [2.916, 9.13, 1.679], [7.906, 7.399, 10.937], [2.444, 6.489, 1.814], [8.354, 9.965, 10.681], [11.233, 9.55, 11.118], [8.777, 2.161, 9.705], [8.307, 10.849, 2.054], [2.666, 5.562, 5.68], [3.952, 4.452, 1.28], [1.823, 8.842, 6.42], [1.662, 7.986, 3.789], [4.203, 7.483, 3.439], [8.587, 4.774, 2.907], [5.938, 8.97, 6.433], [4.967, 3.177, 5.521], [10.854, 0.844, 10.795], [5.673, 5.968, 6.628], [6.178, 3.74, 7.821], [0.367, 10.128, 8.403], [10.752, 8.547, 5.282], [0.388, 11.229, 1.998], [7.477, 8.422, 8.581], [0.026, 2.93, 9.132], [7.76, 3.898, 5.827], [10.767, 5.345, 9.998], [5.264, 2.96, 10.703], [4.258, 10.046, 10.803], [3.09, 10.111, 8.311], [9.904, 8.201, 9.356], [4.591, 0.524, 4.161], [3.637, 4.443, 7.856], [6.624, 0.502, 0.197], [1.388, 8.135, 9.132], [0.626, 1.582, 4.264], [8.343, 8.987, 4.024], [5.357, 7.099, 0.247], [3.105, 2.393, 3.377], [6.59, 4.479, 1.189], [8.494, 7.063, 5.658], [11.011, 4.624, 3.843], [1.45, 4.52, 0.386], [9.378, 1.348, 6.228], [5.371, 2.459, 2.191], [7.158, 6.857, 2.186], [10.041, 10.926, 3.965], [6.581, 9.191, 1.178], [10.536, 5.681, 1.36], [6.727, 1.558, 6.683], [9.908, 7.022, 3.375], [10.375, 3.26, 0.314], [3.916, 0.37, 1.654], [5.697, 10.37, 8.676], [1.288, 10.428, 4.45], [1.225, 5.132, 7.991], [10.016, 4.597, 7.513]], "Si": [[7.435, 10.517, 0.717], [4.631, 6.751, 10.1], [9.422, 7.882, 4.625], [6.407, 3.118, 6.237], [4.338, 9.654, 9.26], [10.263, 2.255, 10.265], [2.766, 5.393, 0.656], [8.528, 10.57, 3.62], [6.759, 7.63, 0.833], [11.157, 4.497, 8.654], [0.043, 8.998, 9.6], [4.307, 1.397, 2.843], [6.741, 9.569, 7.64], [5.114, 5.016, 7.808], [0.264, 0.186, 3.603], [2.847, 7.832, 2.669], [7.093, 5.227, 2.532], [0.456, 11.038, 0.395], [7.984, 0.621, 6.169], [1.061, 8.886, 4.973], [10.069, 5.479, 2.904], [8.426, 8.546, 9.915], [11.088, 4.706, 0.228], [2.308, 4.602, 6.902], [1.725, 9.278, 7.97], [3.288, 10.447, 0.791], [5.301, 3.505, 0.934]]}}, "run_times": ["melt and quench on the learned potential PET-MAD-S 1.6 (with VASP's single points, to correct its pressure), 6 runs (96 to 104 atoms): 3,174 to 5,737 s each on 4 vCPUs (AMD EPYC, Intel Xeon).", "r²SCAN+rVV10 relaxation in VASP, 6 runs (96 to 104 atoms): 253 to 920 s each on 16 vCPUs (AMD EPYC).", "r²SCAN response to a field in VASP, 4 runs (96 to 104 atoms): 1,295 to 2,227 s each on 16 vCPUs (AMD EPYC).", "r²SCAN response to a field in VASP (again, by damped steps, as the Born charges had missed their sum rule), 2 runs (99 atoms): 2,414 to 3,061 s each on 16 vCPUs (AMD EPYC).", "r²SCAN+rVV10 force constants in VASP, 4 runs (96 to 104 atoms): 592 to 886 s each on 16 vCPUs (AMD EPYC).", "r²SCAN+rVV10 elastic constants in VASP, 6 runs (96 to 104 atoms): 725 to 1,534 s each on 16 vCPUs (AMD EPYC, Intel Xeon).", "HSE06 levels in VASP, 4 runs (96 to 104 atoms): 158 to 246 s each on 16 vCPUs (AMD EPYC, Intel Xeon).", "r²SCAN optical spectrum in VASP, 4 runs (96 to 104 atoms): 501 to 967 s each on 16 vCPUs (AMD EPYC)."]}